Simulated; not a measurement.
{"series": "Guests making the same hops into vacancies of amorphous Ni₅₅W₄₅, in which only the guest changes", "guest": "Zn", "host": "amorphous Ni₅₅W₄₅", "what": "One Zn atom on a site of Ni or W, hopping into a vacancy of that site's element beside it. A real glass needn't diffuse by vacancies, which can close up, above all when it's warm.", "method": "Plane-wave PAW DFT in our DFT code, in neutral cells at the host's own lattice, with a Gaussian smearing of 0.1 eV and no vibrational terms. r²SCAN relaxed the atoms to about 0.025 eV/Å, and ran climbing-image elastic bands to 0.06, at the one k-point (¼, ¼, ¼) and without the program's default test that a top has only one unstable direction. Its energies are single points with a search for lower electronic states, on a shifted 2×2×2 mesh, with a smooth cutoff centred on 510 eV, and are extrapolated to no smearing. PBEsol and RPBE have the same structures, scaled to the host's volume in that functional, with no relaxation or search of their own, so a very low barrier can come out negative. They start from r²SCAN's state, or for a foreign guest from V to Ni afresh, with a moment on it.", "search": "The learned potential PET-MAD-S 1.6 tried 24 random vacancies, each with up to three of its nearest like atoms. 18 stayed open at both ends of a hop with a barrier, and each took its easiest such hop. r²SCAN ran 12 of them for the host's own atom, and these are among those that it confirmed. So they aren't a fair sample of all its sites, and probably favour that atom over a guest. A guest starts from that atom's band. The potential also relaxed three bowed paths for it, and r²SCAN ran the lowest that went another way, if that was about as low. Other neighbours' hops, and the vacancy's way back round the guest, weren't tried.", "definitions": "The substitution energy is that of exchanging a host atom for the guest, with both elements as reservoirs. It and the binding count from any lower state to which the host relaxed once its atom was put back (host_settled_by_eV). A vacancy's formation energy is against its own element too. The binding is positive where the guest makes the vacancy cheaper to form. The barrier is the path's top over its start. The activation over the host's own atom is the guest's barrier, less that atom's on the same hop and less the binding. An element's reference is its crystal, relaxed in each functional: hexagonal close-packed Zn; face-centred cubic Ni (μB an atom: 0.7 in r²SCAN, 0.6 in PBEsol, 0.7 in RPBE); body-centred cubic W. A rate is (kT/h) exp(−barrier/kT), with that prefactor assumed, for a guest that is already at the start. It ignores the hop back, and so is no rate of diffusion. Neighbours lie within 0.45 Å of the sum of the two covalent radii. Charges and volumes are Bader's, and are null where the program warned of unstable basins at or beside the guest, and for Be, whose charges proved erratic. Moments are Hirshfeld's, and in a host that is otherwise no magnet a small one on the cell alone may be an artefact. atoms_near lists those within 3.6 Å of the guest, by their x, y and z from it in Å. band is at the one k-point, and gives each image's distance of the guest from its start in Å, and its energy in eV. Of the other bands, an unfinished one was usually stopped as too high, so its top is no saddle, and one to no well ends under 0.05 eV below its top. band's_warnings are the program's own codes. estimated_change_at_a_relaxed_volume_eV comes from the pressures and the bulk modulus, and isn't included in any value.", "lab_check": "This missed its check. In 14 cases in glasses of metals alone, changes between guests in the main method's mean activation over the host's own atom were set against those in measured activation energies of diffusion (Hahn et al., 1987; Dörner and Mehrer, 1991; Sharma et al., 1994; Faupel et al., 2003). They were off by a mean of 0.28 eV, or 99% of their measured size, and 3 of the 6 over 0.3 eV had the right sign. No barrier, binding, substitution energy or vacancy's energy was checked by itself.", "known_errors": "Sites differ, and one guest's barriers in one host scatter by a median 60% of their mean. A missed path leaves a barrier too high. Twice as many bowed paths from another seed moved 48 barriers by a mean of 0.000 eV (0.0% of their mean size). Going from the one k-point to the mesh moved 1309 barriers of voids and vacancies by a mean of 0.05 eV (5% of their mean size), and a 3×3×3 mesh then moved 16 voids' barriers by a mean of 0.02 eV (1% of their mean size). VASP's r²SCAN, on the same structures, differed from 23 barriers by a mean of 0.005 eV (0.5% of their mean size). The test of a top's order left 13 voids' barriers unchanged, 12 of them in metallic glasses. Three more, in trial cells of nitrides, gave no comparison, as the repeat found a lower start. No larger cell was tried.", "the_host": {"cells": "3 periodic cells with no surface, chosen from four or five for a low energy and no strong Bragg peak, though so small a cell can be partly ordered or demixed. Learned potentials quenched them from the melt (NEP89, under 1 GPa, at about 2 and 30 K/ps; PET-MAD-S 1.6 at about 60 K/ps). The learned PET-MAD-S 1.6 annealed each briefly and kept whichever of 520 or more local disturbances, swaps of unlike atoms among them, lowered it, and r²SCAN relaxed it to about zero stress. Such a glass can still settle further, and a deposited film can be more porous, less pure or crystalline.", "atoms_in_a_cell": {"Ni": 55, "W": 45}, "in_r²SCAN_without_spin": {"density_g_cm3": 14.75, "one_cell's_rough_bulk_modulus_GPa": 280, "states_at_the_Fermi_level_per_eV_and_atom": 0.85, "mean_Bader_charges_e": {"Ni": -0.38, "W": 0.46}}}, "over_the_hops": {"on_Ni_sites": {"substitution_energy_eV": {"count": 3, "mean": {"r²SCAN": 0.24, "PBEsol": 0.33, "RPBE": 0.37}, "r²SCAN's_range": [-0.11, 0.47], "r²SCAN's_standard_error": 0.18, "methods'_agreement_beyond_0.05_eV": {"on_each_member's_sign": {"agree": 2, "disagree": 1}, "on_each_pair's_order": {"agree": 3, "disagree": 0}}}, "binding_to_the_vacancy_eV": {"count": 1, "mean": {"r²SCAN": -0.32, "PBEsol": -0.34, "RPBE": -0.27}, "methods'_agreement_beyond_0.05_eV": {"on_each_member's_sign": {"agree": 1, "disagree": 0}}}, "barrier_eV": {"count": 1, "mean": {"r²SCAN": 1.67, "PBEsol": 1.74, "RPBE": 1.58}, "methods'_agreement_beyond_0.05_eV": {"on_each_member's_sign": {"agree": 1, "disagree": 0}}}, "activation_over_the_host's_own_atom_eV": {"count": 1, "mean": {"r²SCAN": 0.12, "PBEsol": 0.15, "RPBE": 0.09}, "methods'_agreement_beyond_0.05_eV": {"on_each_member's_sign": {"agree": 1, "disagree": 0}}}}, "on_W_sites": {"substitution_energy_eV": {"count": 1, "mean": {"r²SCAN": 0.35, "PBEsol": 0.35, "RPBE": 0.41}, "methods'_agreement_beyond_0.05_eV": {"on_each_member's_sign": {"agree": 1, "disagree": 0}}}, "binding_to_the_vacancy_eV": {"count": 1, "mean": {"r²SCAN": 0.03, "PBEsol": -0.04, "RPBE": 0.05}, "methods'_agreement_beyond_0.05_eV": {"on_each_member's_sign": {"agree": 0, "disagree": 0, "too_close_to_tell": 1}}}, "barrier_eV": {"count": 1, "mean": {"r²SCAN": 0.12, "PBEsol": 0.13, "RPBE": 0.07}, "methods'_agreement_beyond_0.05_eV": {"on_each_member's_sign": {"agree": 1, "disagree": 0}}}, "activation_over_the_host's_own_atom_eV": {"count": 1, "mean": {"r²SCAN": -0.87, "PBEsol": -0.76, "RPBE": -0.88}, "methods'_agreement_beyond_0.05_eV": {"on_each_member's_sign": {"agree": 1, "disagree": 0}}}}}, "hops": [{"hop": 1, "cell": 2, "between_sites_of": "Ni", "no_barrier": "The guest hardly rests at its start, as its path rises by under 0.05 eV, on the band or in the single points.", "no_binding": "The pair falls from its start with hardly any barrier, so that is no resting place.", "substitution_energy_eV": {"r²SCAN": 0.37, "PBEsol": 0.46, "RPBE": 0.49}, "barrier_of_the_host's_own_atom_eV": {"r²SCAN": 0.3, "PBEsol": 0.24, "RPBE": 0.23}, "vacancy's_formation_energy_with_no_guest_eV": {"r²SCAN": 2.0, "PBEsol": 2.16, "RPBE": 1.98}, "in_r²SCAN": {"with_no_vacancy": {"distance_from_the_site_Å": 0.1, "neighbours": {"Ni": {"count": 4, "shortest_Å": 2.35, "mean_Å": 2.41}, "W": {"count": 7, "shortest_Å": 2.58, "mean_Å": 2.76}}, "charge_e": -0.13, "volume_Å³": 11.3, "moment_μB": 0.0}, "at_the_start": {"neighbours": {"Ni": {"count": 3, "shortest_Å": 2.3, "mean_Å": 2.39}, "W": {"count": 7, "shortest_Å": 2.56, "mean_Å": 2.8}}, "charge_e": -0.05, "volume_Å³": 12.4, "moment_μB": 0.0, "atoms_near": "Ni -2.23 -0.55 -0.13; Ni 1.17 -2.08 0.27; Ni 1.63 -0.84 -1.67; W 2.25 0.33 1.16; W 0.77 2.52 0.28; W -1.43 1.65 -1.57; W -0.82 -1.41 -2.17; W -1.71 1.62 1.41; W -1.11 -2.77 0.21; Ni 0.53 1.29 2.69; W 0.89 1.32 -2.80; Ni 2.82 1.28 -1.07"}}}, {"hop": 2, "cell": 2, "between_sites_of": "W", "barrier_eV": {"r²SCAN": 0.12, "PBEsol": 0.13, "RPBE": 0.07}, "end_over_start_eV": {"r²SCAN": 0.01, "PBEsol": 0.02, "RPBE": 0.01}, "substitution_energy_eV": {"r²SCAN": 0.35, "PBEsol": 0.35, "RPBE": 0.41}, "binding_to_the_vacancy_eV": {"r²SCAN": 0.03, "PBEsol": -0.04, "RPBE": 0.05}, "activation_over_the_host's_own_atom_eV": {"r²SCAN": -0.87, "PBEsol": -0.76, "RPBE": -0.88}, "barrier_of_the_host's_own_atom_eV": {"r²SCAN": 0.96, "PBEsol": 0.93, "RPBE": 0.91}, "vacancy's_formation_energy_with_no_guest_eV": {"r²SCAN": 1.84, "PBEsol": 1.93, "RPBE": 1.64}, "log10_of_the_hop's_rate_per_s": {"100 °C": {"r²SCAN": 11.3, "PBEsol": 11.1, "RPBE": 11.9, "spread": 0.8}, "400 °C": {"r²SCAN": 12.3, "PBEsol": 12.2, "RPBE": 12.6, "spread": 0.4}}, "in_r²SCAN": {"with_no_vacancy": {"distance_from_the_site_Å": 0.3, "neighbours": {"Ni": {"count": 3, "shortest_Å": 2.41, "mean_Å": 2.46}, "W": {"count": 8, "shortest_Å": 2.69, "mean_Å": 2.82}}, "charge_e": 0.04, "volume_Å³": 11.9, "moment_μB": 0.0}, "at_the_start": {"neighbours": {"Ni": {"count": 4, "shortest_Å": 2.42, "mean_Å": 2.56}, "W": {"count": 6, "shortest_Å": 2.76, "mean_Å": 2.87}}, "charge_e": 0.12, "volume_Å³": 13.1, "moment_μB": 0.0, "atoms_near": "Ni -1.44 -1.93 -0.28; Ni 0.27 2.51 0.14; Ni 0.80 1.39 -2.06; Ni 1.78 -1.09 1.70; W 2.51 1.13 0.01; W -2.14 -0.08 1.75; W 0.23 1.18 2.51; W 0.37 -1.79 -2.17; W -0.36 -1.92 2.34; W -2.96 0.03 -0.74; Ni -1.48 0.90 -2.60; W 0.72 -3.22 0.14; Ni 2.57 -0.32 -2.12; W 2.87 -1.96 -0.38"}, "at_the_top": {"neighbours": {"Ni": {"count": 4, "shortest_Å": 2.4, "mean_Å": 2.56}, "W": {"count": 5, "shortest_Å": 2.66, "mean_Å": 2.84}}, "charge_e": 0.19, "volume_Å³": 13.1, "moment_μB": 0.0, "atoms_near": "Ni 1.59 1.77 0.28; Ni 1.63 0.34 -1.81; Ni -0.72 -0.19 -2.41; W -2.36 -1.11 -0.54; W -1.44 -1.17 1.97; W 1.12 -0.10 2.49; Ni -0.55 -2.79 -0.08; Ni -2.41 1.22 -1.25; W 0.02 2.24 -2.07; W 3.02 -0.29 0.46; Ni -2.79 0.89 1.11; Ni -1.36 2.94 0.05; Ni -1.13 1.13 2.89; Ni 0.29 2.95 1.92; W 1.18 -2.79 -1.93"}, "moving_most_across_the_top": "the guest", "at_the_end": {"neighbours": {"Ni": {"count": 8, "shortest_Å": 2.37, "mean_Å": 2.67}, "W": {"count": 4, "shortest_Å": 2.71, "mean_Å": 2.77}}, "charge_e": 0.19, "volume_Å³": 12.7, "moment_μB": 0.0}, "jump_Å": 2.11, "neighbours_left_behind": 5, "other_atoms_that_moved_over_1_Å": [], "band": [[0.0, 0.0], [0.2, 0.02], [0.5, 0.05], [1.0, 0.09], [1.4, 0.11], [1.7, 0.08], [2.1, 0.03]], "moved_with_spin": false, "rise_in_the_cell's_pressure_from_start_to_top_GPa": 0.38, "estimated_change_at_a_relaxed_volume_eV": {"barrier": 0.02}}}, {"hop": 3, "cell": 3, "between_sites_of": "Ni", "doubts": ["Some of these results are doubtful; see the notes after them."], "barrier_eV": {"r²SCAN": 1.67, "PBEsol": 1.74, "RPBE": 1.58}, "end_over_start_eV": {"r²SCAN": 1.68, "PBEsol": 1.77, "RPBE": 1.64}, "substitution_energy_eV": {"r²SCAN": -0.11, "PBEsol": -0.03, "RPBE": 0.06}, "binding_to_the_vacancy_eV": {"r²SCAN": -0.32, "PBEsol": -0.34, "RPBE": -0.27}, "activation_over_the_host's_own_atom_eV": {"r²SCAN": 0.12, "PBEsol": 0.15, "RPBE": 0.09}, "barrier_of_the_host's_own_atom_eV": {"r²SCAN": 1.86, "PBEsol": 1.93, "RPBE": 1.76}, "vacancy's_formation_energy_with_no_guest_eV": {"r²SCAN": 0.44, "PBEsol": 0.55, "RPBE": 0.38}, "log10_of_the_hop's_rate_per_s": {"100 °C": {"r²SCAN": -9.6, "PBEsol": -10.6, "RPBE": -8.5, "spread": 2.1}, "400 °C": {"r²SCAN": 0.7, "PBEsol": 0.1, "RPBE": 1.3, "spread": 1.2}}, "host_settled_by_eV": {"r²SCAN": 0.02}, "in_r²SCAN": {"with_no_vacancy": {"distance_from_the_site_Å": 0.1, "neighbours": {"Ni": {"count": 6, "shortest_Å": 2.4, "mean_Å": 2.52}, "W": {"count": 6, "shortest_Å": 2.67, "mean_Å": 2.84}}, "charge_e": 0.14, "volume_Å³": 11.4, "moment_μB": 0.0}, "at_the_start": {"neighbours": {"Ni": {"count": 4, "shortest_Å": 2.42, "mean_Å": 2.48}, "W": {"count": 7, "shortest_Å": 2.58, "mean_Å": 2.78}}, "charge_e": -0.03, "volume_Å³": 11.9, "moment_μB": 0.0, "atoms_near": "Ni -1.86 0.87 -1.27; Ni 1.20 -1.55 -1.51; Ni 2.30 0.47 -0.85; Ni 0.29 0.63 -2.44; W 1.78 0.98 1.59; W -2.20 -1.41 0.34; W 0.72 -2.53 0.74; W -2.23 0.90 1.44; W 0.79 2.51 -1.07; W -0.28 -1.08 2.66; Ni -0.49 2.76 0.94; W -1.23 -1.74 -2.07; Ni -0.36 1.43 2.93"}, "at_the_top": {"neighbours": {"Ni": {"count": 4, "shortest_Å": 2.35, "mean_Å": 2.51}, "W": {"count": 5, "shortest_Å": 2.5, "mean_Å": 2.77}}, "charge_e": 0.04, "volume_Å³": 12.8, "moment_μB": 0.0, "atoms_near": "Ni 0.94 0.99 -1.91; Ni 1.90 -1.47 -0.42; W 0.35 2.30 0.91; W -0.87 -2.35 -0.34; Ni 0.14 0.42 2.55; Ni -0.34 -1.06 -2.41; W -1.90 -0.81 1.68; Ni 2.33 0.31 1.74; W 1.13 -1.93 1.97; Ni -1.83 1.78 1.85; W 3.00 0.80 -0.56"}, "moving_most_across_the_top": "the guest", "at_the_end": {"neighbours": {"Ni": {"count": 5, "shortest_Å": 2.36, "mean_Å": 2.55}, "W": {"count": 5, "shortest_Å": 2.49, "mean_Å": 2.7}}, "charge_e": -0.03, "volume_Å³": 12.7, "moment_μB": 0.0}, "jump_Å": 2.07, "neighbours_left_behind": 6, "other_atoms_that_moved_over_1_Å": [], "band": [[0.0, 0.0], [0.0, 0.07], [0.1, 0.12], [0.3, 0.34], [0.7, 0.82], [1.3, 1.52], [1.8, 1.68], [2.1, 1.67]], "moved_with_spin": false, "rise_in_the_cell's_pressure_from_start_to_top_GPa": 1.21, "estimated_change_at_a_relaxed_volume_eV": {"barrier": 0.02}}, "notes_on_the_results": {"doubts": ["The end lies under 0.05 eV below the top, on the band or in the single points, so the guest may fall straight back."]}}, {"hop": 4, "cell": 3, "between_sites_of": "Ni", "no_barrier": "From both sites the guest relaxed to within 1 Å of one place, so it makes no hop between them.", "no_binding": "The guest's places with and without the vacancy are 2.1 Å apart, so the difference between two sites would count as binding.", "doubts": ["At the start, the guest lies over 1 Å from its place in the hop of the host's own atom."], "substitution_energy_eV": {"r²SCAN": 0.47, "PBEsol": 0.58, "RPBE": 0.57}, "barrier_of_the_host's_own_atom_eV": {"r²SCAN": 0.22, "PBEsol": 0.19, "RPBE": 0.18}, "vacancy's_formation_energy_with_no_guest_eV": {"r²SCAN": 1.72, "PBEsol": 1.87, "RPBE": 1.65}, "host_settled_by_eV": {"r²SCAN": 0.02}, "in_r²SCAN": {"with_no_vacancy": {"distance_from_the_site_Å": 0.3, "neighbours": {"Ni": {"count": 6, "shortest_Å": 2.3, "mean_Å": 2.5}, "W": {"count": 5, "shortest_Å": 2.54, "mean_Å": 2.69}}, "charge_e": -0.07, "volume_Å³": 11.3, "moment_μB": 0.0}, "at_the_start": {"neighbours": {"Ni": {"count": 4, "shortest_Å": 2.32, "mean_Å": 2.48}, "W": {"count": 6, "shortest_Å": 2.63, "mean_Å": 2.71}}, "charge_e": -0.06, "volume_Å³": 12.0, "moment_μB": 0.0, "atoms_near": "Ni -1.19 1.96 0.32; Ni 0.18 -2.20 0.90; Ni -0.46 -1.93 -1.44; W 2.23 -1.30 -0.49; W -1.26 -0.11 2.34; W 1.37 2.25 -0.69; Ni 1.59 -0.82 2.07; W 0.97 -0.18 -2.56; W -1.81 0.25 -2.04; W 0.83 1.70 2.03; Ni 2.97 0.82 1.09; W -2.13 -2.43 0.63; Ni -3.39 1.12 -0.22"}}}], "run_times": ["r²SCAN relaxations and elastic bands in our DFT code, for a hop into a vacancy, 4 runs (99 atoms): 25 to 39 s each on one H200.", "searches for lower electronic states, and single points in r²SCAN, PBEsol and RPBE, in our DFT code, 6 runs (99 to 100 atoms): 46 to 142 s each on one H200.", "a search for paths on the learned potential PET-MAD-S 1.6, 4 runs (99 atoms): 229 to 646 s each on 4 vCPUs (AMD EPYC).", "r²SCAN relaxations and elastic bands in our DFT code, for a hop into a vacancy, 4 runs (99 atoms): 14 to 25 s each on one H100.", "searches for lower electronic states, and single points in r²SCAN, PBEsol and RPBE, in our DFT code, 11 runs (99 to 100 atoms): 38 to 130 s each on one H100.", "r²SCAN relaxations in our DFT code, of a guest on the host's site, 4 runs (100 atoms): 165 to 217 s each on 8 vCPUs (AMD EPYC 9755).", "r²SCAN relaxation of an element's crystal in our DFT code, 3 runs (1 to 2 atoms): 7 to 9 s each on 8 vCPUs (AMD EPYC).", "PBEsol relaxation of an element's crystal in our DFT code, 3 runs (1 to 2 atoms): 6 to 7 s each on 8 vCPUs (AMD EPYC).", "RPBE relaxation of an element's crystal in our DFT code, 3 runs (1 to 2 atoms): 7 to 8 s each on 8 vCPUs (AMD EPYC)."]}